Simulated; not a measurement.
{"formula": "RbHCl2", "space_group": "R-3m", "property": "relaxed structure and formation energy", "method": {"name": "r²SCAN+rVV10", "program": "dft"}, "notes": ["A learned potential took the relaxation's first steps, and DFT finished it. No distortion of lower symmetry was looked for, except any that an order of spins or orbitals brings, so the crystal may be unstable against one.", "The hull is built from a list of measured and predicted phases of these elements, in the same method. Most of those were relaxed by a learned potential and then loosely by DFT, which in a few left the potential's cell as it was.", "The formation energy leaves out zero-point energy, which matters with so much hydrogen.", "The formation energy is relative to bcc Rb, H₂ molecules and Cl₂ molecules.", "The gap of a halide in r²SCAN+rVV10 is typically 25 to 35% too narrow, by our tests."], "structure": {"cell": {"a": 5.109, "c": 17.939}, "sites": [["Rb", "3a", 0, 0, 0], ["H", "3b", 0, 0, 0.5], ["Cl", "6c", 0, 0, 0.4135]], "relaxed_in": "r²SCAN+rVV10", "before_relaxation": {"source": "a calculated one from the Open Quantum Materials Database", "space_group": "R-3m", "cell": {"a": 5.129, "c": 18.119}, "sites": [["Rb", "3a", 0, 0, 0], ["H", "3b", 0, 0, 0.5], ["Cl", "6c", 0, 0, 0.4141]]}}, "values": {"formation_energy_eV_per_atom": -1.442, "energy_above_hull_meV_per_atom": 63, "cohesive_energy_eV_per_atom": 2.89, "band_gap_eV": 5.86, "gap_is_direct": false, "least_direct_gap_eV": 5.88, "density_g_per_cm3": 1.93, "volume_Å3_per_atom": 33.79, "magnetic_order": "none", "dimensions_of_bonding": 3, "is_polar": false, "nearest_neighbours_Å": {"H–Cl": 1.55, "Rb–Cl": 3.28}, "neighbours": {"Rb": "6 Cl at 3.28 Å [RbCl₆ octahedron, angles 78 to 102°]", "H": "2 Cl at 1.55 Å (180° apart)", "Cl": "1 H at 1.55 Å and 3 Rb at 3.28 Å"}, "lowest_mixture_of_other_formulas": [{"formula": "RbH2Cl3", "space_group": "C2/c", "share_of_atoms": 0.75, "formation_energy_eV_per_atom": -1.218, "structure_is_by_analogy": true}, {"formula": "RbCl", "space_group": "Pm-3m", "share_of_atoms": 0.25, "formation_energy_eV_per_atom": -2.282, "structure_is_from": "the Materials Project"}], "energy_above_that_mixture_meV_per_atom": 42}, "notes_on_the_results": {"notes": ["The crystal lies 63 meV per atom above another structure of this formula, one from OQMD in space group I4/mcm. That structure has a formation energy of −1.505 eV per atom and 25.3 Å³ per atom, and is listed with 8 atoms in its primitive cell. On its own mesh of k-points, that structure's gap is 6.1 eV in r²SCAN+rVV10.", "The RbCl in the mixture lies 5 meV per atom below its usual form, which is in space group Fm-3m (COD 9009736).", "No moments survive from a start with parallel spins.", "The band gap is indirect, from a point near k = (0.13, 0.17, 0.05) to Γ. The least direct gap lies at Γ. Here k is in the reciprocal axes of the conventional cell."], "on_the_method": {"known_error": "On compounds with a large volume per atom in our tests, it missed measured formation enthalpies by 0.06 eV per atom and volumes by 1.7% on average. Its competing phases and elements may have used any of our builds. Put on one zero, their energies agreed within 0.13 meV per atom in nine of ten, but about one magnetic run in fifty ended in another state."}}, "run_times": {"relaxation_and_ground_state": ["The learned potential PET-MAD, first guess at the structure, which DFT may not use (4 atoms): 13 s on 4 vCPUs (AMD EPYC).", "r²SCAN+rVV10 single point, 2 runs (4 atoms): 6 s (108 k-points, spin-polarised) and 7 s (320 k-points) on 4 vCPUs (Intel Xeon).", "r²SCAN+rVV10 relaxation (4 atoms, 108 k-points, 5 steps): 8 s on 4 vCPUs (Intel Xeon).", "r²SCAN+rVV10 single point with band energies, 2 runs (4 atoms, 108 k-points): 5 s (bands at 12 k-points) and 7 s (bands at 65 k-points) on 4 vCPUs (Intel Xeon).", "Together these used 3.1 vCPU-minutes."]}}